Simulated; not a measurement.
{"formula": "Sr(OH)2", "space_group": "Pnma", "property": "phonon spectrum", "method": {"name": "harmonic phonons by finite displacements in r²SCAN", "program": "Our DFT code for the forces and phonopy 4.13 for the interpolation, with our own scripts for the force constants and sums", "known_error": "In our tests of r²SCAN on insulators without moments, the highest optical frequency at Γ, without any longitudinal shift, was typically 1.3% from the measured one (91 crystals) and the entropy at 298 K 1.2% (62), with nine in ten within about 6 and 4%, but one soft polar mode was 30% too low."}, "notes": ["The force constants are from frozen waves at 9 distinct wavevectors, on a superlattice that is at least 14 Å across.", "The LO–TO splitting is from Born charges and ε∞ found by perturbation theory in our DFT code with r²SCAN.", "The sums over the modes are given whether or not the crystal survives to each temperature, and leave out anharmonicity and thermal expansion.", "An instability between the calculated wavevectors could be missed, as could a weak one to a uniform strain.", "The Debye temperature is that of a Debye spectrum with the same mean frequency, and can lie far from the usual one, which rests on the sound waves.", "The dispersion's lines are in the reciprocal axes of the conventional cell, and run from Γ up to the wave that doubles the primitive cell. A point with * is interpolated, which is least sure for the lowest branches, and can make a real mode imaginary. At ζ = 0 the longitudinal modes have their shift for that direction.", "Wavevectors q are in the reciprocal axes of the conventional cell.", "The remaining notes are on the crystal's structure and ground state.", "The gap in r²SCAN is typically 20 to 30% too narrow, by our tests."], "values": {"has_imaginary_modes": false, "highest_frequency_cm-1": 3784, "optical_frequencies_at_gamma_cm-1": [61, 75, 78, 100, 102, 118, 123, 136, 141, 197, 209, 211, 212, 213, 214, 218, 219, 220, 221, 224, 227, 239, 244, 246, 253, 272, 298, 310, 333, 339, 361, 371, 372, 375, 390, 391, 401, 572, 587, 651, 653, 670, 673, 776, 777, 952, 965, 985, 995, 3586, 3587, 3589, 3590, 3777, 3778, 3782, 3784], "frequencies_at_zone_boundary_cm-1": {"q = (1/2, 0, 0)": [40, 40, 41, 41, 78, 78, 96, 96, 117, 117, 140, 140, 203, 203, 211, 211, 214, 214, 222, 222, 223, 223, 231, 231, 245, 245, 262, 262, 305, 305, 337, 337, 364, 364, 375, 375, 383, 383, 396, 396, 580, 580, 653, 653, 671, 671, 776, 776, 957, 957, 1002, 1002, 3586, 3586, 3590, 3590, 3777, 3777, 3784, 3784], "q = (1/2, 0, 1/2)": [51, 51, 72, 72, 89, 89, 115, 115, 119, 119, 135, 135, 212, 212, 220, 220, 220, 220, 227, 227, 237, 237, 239, 239, 258, 258, 266, 266, 288, 288, 317, 317, 349, 349, 369, 369, 377, 377, 393, 393, 629, 629, 655, 655, 670, 670, 779, 779, 957, 957, 995, 995, 3592, 3592, 3602, 3602, 3777, 3777, 3782, 3782], "q = (0, 0, 1/2)": [53, 53, 70, 70, 88, 88, 105, 105, 122, 122, 140, 140, 205, 205, 218, 218, 223, 223, 231, 231, 234, 234, 242, 242, 252, 252, 277, 277, 279, 279, 324, 324, 345, 345, 368, 368, 377, 377, 394, 394, 631, 631, 655, 655, 670, 670, 779, 779, 956, 956, 993, 993, 3591, 3591, 3604, 3604, 3778, 3778, 3782, 3782], "q = (0, 1/2, 1/2)": [85, 85, 88, 88, 111, 111, 122, 122, 159, 159, 168, 168, 204, 204, 204, 204, 220, 220, 227, 227, 239, 239, 241, 241, 257, 257, 260, 260, 270, 270, 300, 300, 317, 317, 328, 328, 472, 472, 476, 476, 655, 655, 660, 660, 706, 706, 708, 708, 971, 971, 975, 975, 3587, 3587, 3587, 3587, 3779, 3779, 3779, 3779], "q = (0, 1/2, 0)": [94, 94, 110, 110, 112, 112, 116, 116, 153, 153, 159, 159, 199, 199, 200, 200, 207, 207, 222, 222, 224, 224, 233, 233, 248, 248, 250, 250, 300, 300, 308, 308, 331, 331, 347, 347, 477, 477, 486, 486, 637, 637, 647, 647, 704, 704, 709, 709, 975, 975, 978, 978, 3586, 3586, 3586, 3586, 3779, 3779, 3779, 3779], "q = (1/2, 1/2, 1/2)": [95, 95, 95, 95, 107, 107, 107, 107, 165, 165, 165, 165, 206, 206, 206, 206, 219, 219, 219, 219, 238, 238, 238, 238, 265, 265, 265, 265, 282, 282, 282, 282, 326, 326, 326, 326, 474, 474, 474, 474, 657, 657, 657, 657, 707, 707, 707, 707, 973, 973, 973, 973, 3588, 3588, 3588, 3588, 3779, 3779, 3779, 3779], "q = (1/2, 1/2, 0)": [102, 102, 102, 102, 113, 113, 113, 113, 157, 157, 157, 157, 199, 199, 199, 199, 214, 214, 214, 214, 227, 227, 227, 227, 250, 250, 250, 250, 303, 303, 303, 303, 340, 340, 340, 340, 481, 481, 481, 481, 642, 642, 642, 642, 707, 707, 707, 707, 976, 976, 976, 976, 3587, 3587, 3587, 3587, 3779, 3779, 3779, 3779]}, "dispersion_cm-1": {"(ζ, 0, 0)": {"ζ = 0": [0, 0, 0, 61, 75, 78, 100, 107, 118, 123, 136, 141, 197, 209, 211, 212, 214, 217, 219, 220, 221, 224, 227, 239, 244, 246, 253, 271, 298, 310, 333, 339, 361, 370, 371, 372, 375, 390, 391, 401, 574, 587, 651, 653, 670, 673, 776, 777, 952, 965, 995, 1007, 3586, 3587, 3589, 3590, 3777, 3777, 3784, 3784], "ζ = 1/4*": [21, 21, 41, 56, 60, 89, 99, 105, 110, 123, 138, 142, 199, 207, 211, 213, 213, 216, 220, 221, 222, 225, 225, 237, 244, 246, 256, 268, 301, 309, 334, 338, 361, 368, 372, 375, 376, 389, 392, 400, 576, 585, 652, 654, 670, 672, 776, 777, 953, 962, 997, 1006, 3586, 3587, 3589, 3590, 3777, 3777, 3784, 3784], "ζ = 1/2": [40, 40, 41, 41, 78, 78, 96, 96, 117, 117, 140, 140, 203, 203, 211, 211, 214, 214, 222, 222, 223, 223, 231, 231, 245, 245, 262, 262, 305, 305, 337, 337, 364, 364, 375, 375, 383, 383, 396, 396, 580, 580, 653, 653, 671, 671, 776, 776, 957, 957, 1002, 1002, 3586, 3586, 3590, 3590, 3777, 3777, 3784, 3784]}, "(0, ζ, 0)": {"ζ = 0": [0, 0, 0, 61, 75, 78, 100, 102, 118, 123, 136, 141, 197, 209, 211, 212, 213, 214, 218, 219, 221, 224, 227, 238, 244, 246, 253, 272, 291, 298, 310, 333, 339, 361, 372, 375, 390, 391, 401, 529, 572, 587, 651, 653, 673, 680, 776, 777, 952, 965, 985, 995, 3586, 3587, 3589, 3590, 3777, 3777, 3782, 3784], "ζ = 1/4*": [51, 53, 81, 99, 106, 111, 114, 128, 132, 133, 138, 149, 197, 206, 207, 210, 211, 212, 214, 217, 222, 224, 228, 232, 238, 256, 262, 264, 269, 285, 312, 328, 331, 344, 361, 362, 424, 438, 489, 523, 599, 615, 619, 641, 689, 690, 755, 757, 959, 970, 983, 987, 3586, 3586, 3588, 3588, 3778, 3778, 3781, 3782], "ζ = 1/2": [94, 94, 110, 110, 112, 112, 116, 116, 153, 153, 159, 159, 199, 199, 200, 200, 207, 207, 222, 222, 224, 224, 233, 233, 248, 248, 250, 250, 300, 300, 308, 308, 331, 331, 347, 347, 477, 477, 486, 486, 637, 637, 647, 647, 704, 704, 709, 709, 975, 975, 978, 978, 3586, 3586, 3586, 3586, 3779, 3779, 3779, 3779]}, "(0, 0, ζ)": {"ζ = 0": [0, 0, 0, 61, 75, 78, 100, 102, 120, 123, 136, 141, 197, 211, 212, 213, 214, 214, 218, 219, 220, 221, 224, 239, 244, 246, 253, 272, 298, 310, 333, 339, 355, 361, 371, 372, 375, 390, 391, 401, 572, 638, 651, 653, 670, 673, 776, 777, 952, 965, 985, 1009, 3587, 3589, 3590, 3611, 3777, 3777, 3782, 3784], "ζ = 1/4*": [27, 35, 66, 71, 79, 88, 97, 102, 111, 134, 137, 137, 202, 211, 211, 215, 217, 221, 224, 225, 225, 236, 236, 237, 242, 245, 253, 274, 295, 309, 324, 334, 348, 355, 362, 374, 375, 383, 390, 400, 598, 639, 653, 655, 670, 671, 777, 778, 953, 961, 988, 1003, 3589, 3590, 3596, 3609, 3777, 3777, 3782, 3783], "ζ = 1/2": [53, 53, 70, 70, 88, 88, 105, 105, 122, 122, 140, 140, 205, 205, 218, 218, 223, 223, 231, 231, 234, 234, 242, 242, 252, 252, 277, 277, 279, 279, 324, 324, 345, 345, 368, 368, 377, 377, 394, 394, 631, 631, 655, 655, 670, 670, 779, 779, 956, 956, 993, 993, 3591, 3591, 3604, 3604, 3778, 3778, 3782, 3782]}}, "density_of_states": {"bin_width_cm-1": 200, "percent_of_modes": [21, 40, 6, 13, 7, 0, 0, 0, 0, 0, 0, 0, 0, 0, 0, 0, 0, 6, 7]}, "mean_frequency_cm-1": 802, "mean_frequency_by_element_cm-1": {"Sr": 137, "O": 328, "H": 1609}, "debye_temperature_of_the_mean_frequency_K": 1538, "widest_gap_cm-1": 2576, "branch_groups": [{"branches": 12, "range_cm-1": [0, 168], "kinetic_energy_percent": {"Sr": 81, "O": 17}}, {"branches": 28, "range_cm-1": [194, 529], "kinetic_energy_percent": {"O": 75, "H": 17}}, {"branches": 4, "range_cm-1": [572, 660], "kinetic_energy_percent": {"H": 93}}, {"branches": 4, "range_cm-1": [670, 779], "kinetic_energy_percent": {"H": 95}}, {"branches": 4, "range_cm-1": [951, 1009], "kinetic_energy_percent": {"H": 98}}, {"branches": 4, "range_cm-1": [3585, 3611], "kinetic_energy_percent": {"H": 94}}, {"branches": 4, "range_cm-1": [3777, 3784], "kinetic_energy_percent": {"H": 94}}], "zero_point_energy_meV_per_atom": 149.1, "vibrational_free_energy_meV_per_atom": {"50 K": 149, "100 K": 147, "200 K": 138, "298 K": 123, "600 K": 43, "1000 K": -110}, "vibrational_entropy_J_per_K_mol_atoms": {"50 K": 1.3, "100 K": 4.9, "200 K": 12.4, "298 K": 18.4, "600 K": 31.3, "1000 K": 41.9}, "isochoric_heat_capacity_J_per_K_mol_atoms": {"50 K": 2.9, "100 K": 7.8, "200 K": 13.7, "298 K": 16.6, "600 K": 19.9, "1000 K": 21.4}, "isochoric_specific_heat_at_298_K_J_per_g_K": 0.681, "mean_on_site_force_constant_N_per_m": {"Sr": 128, "O": 324, "H": 273}, "rms_displacement_along_one_axis_at_298_K_Å": {"Sr": 0.095, "O": 0.113, "H": 0.183}, "rms_displacement_along_one_axis_at_0_K_Å": {"Sr": 0.042, "O": 0.068, "H": 0.15}, "rms_displacement_by_axis_at_298_K_Å": {"Sr": {"a": 0.097, "b": 0.094, "c": 0.094}, "O": {"a": 0.112, "b": 0.12, "c": 0.107}, "H": {"a": 0.144, "b": 0.225, "c": 0.172}}}, "measured": ["Measured: heat capacity 74.9 J/(mol K) (298 K)."], "structure": {"cell": {"a": 9.833, "b": 3.915, "c": 6.041}, "sites": [["Sr", "4c", 0.1602, 0.25, 0.102], ["O", "4c", 0.3737, 0.25, 0.8706], ["O", "4c", 0.3939, 0.25, 0.3473], ["H", "4c", 0.4093, 0.25, 0.1885], ["H", "4c", 0.4717, 0.25, 0.8718]], "relaxed_in": "r²SCAN", "starting_structure": "a calculated one from the Materials Project"}, "ground_state": {"method": "r²SCAN", "program": "our DFT code", "energy_above_hull_meV_per_atom": 0, "magnetic_order": "none"}, "notes_on_the_results": {"notes": ["The optical frequencies at Γ are without the shift of the longitudinal modes, which takes none above the highest.", "The zone's boundary is listed only where a wave doubles the cell. The softest mode there has 72% of its kinetic energy on Sr and 26% on O, and moves the atoms mostly along c.", "The remaining notes are on the crystal's structure and ground state.", "An estimate puts this formula's other structure higher. It rests on a stored DFT result in ABINIT's r²SCAN, shifted by a fit to the scale of our DFT code's r²SCAN. Only the shift depends on a structure that a learned potential relaxed."]}, "run_times": {"this_property": ["Our DFT code, r²SCAN single point, 21 runs (20 atoms, 48 k-points): 10 to 17 s each on 4 vCPUs (AMD EPYC), summing to 5.1 min.", "Our DFT code, r²SCAN single point, 92 runs: from 8 s (40 atoms, 24 k-points) to 30 s (80 atoms, 12 k-points) on 16 vCPUs, summing to 20 min.", "Our DFT code, r²SCAN DFPT permittivity and Born charges with their ground state (20 atoms, 40 k-points, further k-points of its own for the field's response): 13 s on 16 vCPUs (AMD EPYC).", "phonopy, phonon spectrum and thermal properties from given force constants (20 atoms): 4 s on 4 vCPUs (AMD EPYC).", "phonopy, phonon density of states from given force constants (20 atoms): 3 s on 4 vCPUs (AMD EPYC).", "phonopy, phonon dispersion from given force constants (20 atoms): 2 s on 4 vCPUs (AMD EPYC).", "Together these used 5.6 vCPU-hours."]}}